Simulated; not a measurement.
{"formula": "GdCoGe", "space_group": "Pnma", "property": "altermagnetism and spin splitting", "method": {"name": "r²SCAN", "program": "dft", "known_error": "Its classing of a given order agreed with a second analysis for all 137 antiferromagnets in our tests, so it is as sure as the calculated order and structure."}, "notes": ["The remaining notes are on the crystal's structure and ground state.", "r²SCAN puts the magnetic metals Cr, Fe and Co too low in energy beside many of their compounds, so one that has been made can seem unstable, most of all where that element is among its competing phases.", "r²SCAN can give a metal moments that are too large, or that the real one lacks, and can choose the wrong order."], "caution": "The crystal's structure or ground state is in some doubt; see the notes after the results.", "structure": {"cell": {"a": 7.084, "b": 4.301, "c": 7.192}, "sites": [["Gd", "4c", 0.018, 0.25, 0.1995], ["Co", "4c", 0.3455, 0.25, 0.9373], ["Ge", "4c", 0.2019, 0.25, 0.6016]], "relaxed_in": "r²SCAN", "starting_structure": "a calculated one from the Open Quantum Materials Database"}, "values": {"is_altermagnet": false, "largest_spin_moment_within_a_sphere_μB": 7.12, "best_other_order_less_best_altermagnet_meV_per_magnetic_atom": -14}, "ground_state": {"method": "r²SCAN", "program": "dft", "energy_above_hull_meV_per_atom": 37, "magnetic_order": "antiferromagnetic"}, "notes_on_the_results": {"notes": ["In the calculated order, Co spins are opposed in half of the Co–Co pairs at 3.20 Å and in all at 4.30 Å. In the calculated order, Gd spins are opposed in half of the Gd–Gd pairs at 3.59 Å and in none at 3.62 Å. The real crystal's pattern can be another.", "It isn't an altermagnet, since a translation takes one spin's atoms to the other's, which makes the two spins' bands the same at every k-point. Of the orders that were searched, the best altermagnet lies 14 meV per Gd or Co atom higher. That compares the best order of each sort on the structure and k-points of the search's rougher runs, and so leaves out what each gains by relaxing.", "The remaining notes are on the crystal's structure and ground state.", "Another structure of this formula, one built by analogy with a form of CeCoGe, in space group P4/nmm, lies 20 meV per atom below the crystal.", "In its magnetic order, a distortion strains the crystal by up to 0.4% and shifts atoms by up to 0.01 Å, which is averaged out in the structure that is given."]}}